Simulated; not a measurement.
{"formula": "GdCu3Fe4O12", "space_group": "Im-3", "property": "orbital make-up of the electronic states", "method": {"name": "r²SCAN+U (U = 3 eV on Cu and 2.5 eV on Fe), with Löwdin's projections of the states", "program": "our DFT code", "known_error": "In our tests on eleven compounds of Cr to Ni, VASP's U, which acts on other orbitals than our DFT code's, gave the d states 1 to 9 points more of the valence edge, in one made the lowest empty state another band's, and moved the d states' centre up by up to 0.4 eV and the anion's p down by up to 0.6 in the five where those were compared, while another choice of orbitals often changes a share by 10 to 60% of itself."}, "notes": ["Our DFT code projects the states on free atoms' orbitals, made orthogonal by Löwdin's method, and our own script averages over energy, so counts and shares are approximate.", "A shell's centre is the mean energy of the middle 80% of its filled states, over all its element's atoms, and its marks are the means around their 10% and 90% points. Its count includes its share of the bonds, so a formally empty shell has one too.", "What a shell has below the lowest energy that is counted, as in the 2s bands of N, O and F, is left out, so its count can be short.", "r²SCAN puts Gd's filled 4f states about 3 eV too high, and its empty ones too low.", "Energies are from the valence-band top, and states are counted down to −12 eV. A shell may have gaps between its marks, so its centre is a mean and needn't be a level. Weight in a distant band can pull a mark far out, and the centre too.", "The U lowers the filled states of the shell that it acts on and raises the empty ones, so these figures depend on its size.", "The shares of the highest filled and the lowest empty state are means over any states that are degenerate with them. Those within 0.3 eV can differ, since a flatter band nearby can outweigh that state.", "The rest of the states lies in shells that aren't named, such as most elements' outer s, or in no orbital, as between the atoms. Most metals' empty p shells aren't projected on, so their neighbours' counts and shares take in part of that weight.", "The d shell of Gd is wide enough to take in part of the neighbours' states, so its weight in the filled states can be too high.", "These states are calculated without spin–orbit coupling, which would split Gd 4f.", "The remaining notes are on the crystal's structure and ground state.", "The measured crystal that matches it was made under high pressure, and may be only metastable at normal pressure.", "In our tests on oxides, the gap in r²SCAN with a U missed measured ones by 0.5 eV on average, and was about as often too wide as too narrow.", "r²SCAN+U can choose the wrong magnetic order, or give one to a crystal that really has none."], "caution": "The crystal's structure or ground state is in some doubt; see the notes after the results.", "structure": {"cell": {"a": 7.381}, "sites": [["Gd", "2a", 0, 0, 0], ["Cu", "6b", 0, 0.5, 0.5], ["Fe", "8c", 0.25, 0.25, 0.25], ["O", "24g", 0, 0.1659, 0.3088]], "relaxed_in": "r²SCAN+U (U = 3 eV on Cu and 2.5 eV on Fe)", "starting_structure": "a measured one from the Crystallography Open Database"}, "values": {"filled_shells": {"Gd 5d": {"electrons_per_atom": 1.1, "centre_eV": -3.19, "lower_mark_eV": -6.2, "upper_mark_eV": -1.0}, "Gd 4f": {"electrons_per_atom": 7.1, "centre_eV": -3.26, "lower_mark_eV": -3.5, "upper_mark_eV": -2.9}, "Cu 3d": {"electrons_per_atom": 9.1, "centre_eV": -3.93, "lower_mark_eV": -5.6, "upper_mark_eV": -2.0}, "Fe 3d": {"electrons_per_atom": 5.6, "centre_eV": -5.51, "lower_mark_eV": -6.9, "upper_mark_eV": -1.5}, "O 2p": {"electrons_per_atom": 5.0, "centre_eV": -2.98, "lower_mark_eV": -6.1, "upper_mark_eV": -0.6}}, "shares_within_0.3_eV_of_the_valence_band_top_percent": {"O 2p": 73, "Fe 3d": 19, "Cu 3d": 4, "the rest": 3}, "shares_within_0.3_eV_of_the_conduction_band_bottom_percent": {"O 2p": 52, "Cu 3d": 33, "Fe 3d": 9, "Gd 5d": 1, "the rest": 4}, "shares_of_the_highest_filled_state_percent": {"O 2p": 76, "Fe 3d": 16, "Cu 3d": 4, "the rest": 3}, "shares_of_the_lowest_empty_state_percent": {"O 2p": 48, "Cu 3d": 36, "Fe 3d": 10, "Gd 5d": 1, "the rest": 5}}, "ground_state": {"method": "r²SCAN+U", "program": "our DFT code", "energy_above_hull_meV_per_atom": 35, "magnetic_order": "antiferromagnetic"}, "notes_on_the_results": {"notes": ["The remaining notes are on the crystal's structure and ground state.", "The electrons with a U may settle in several states, and this is the lowest that a search found in this cell."]}, "run_times": {"this_property": ["Our DFT code, r²SCAN+U single point with density of states, 2 runs (40 atoms, 8×8×8 k-mesh for the density of states, spin-polarised): 4.6 min (4×4×4 k-mesh) and 5.5 min (5×5×5 k-mesh) on 16 vCPUs (AMD EPYC).", "Our DFT code, r²SCAN+U single point with density of states, 2 runs (40 atoms, 8×8×8 k-mesh for the density of states, spin-polarised): 3.3 min (4×4×4 k-mesh) and 4.3 min (5×5×5 k-mesh) on 32 vCPUs (AMD EPYC).", "Together these used 6.8 vCPU-hours."]}}